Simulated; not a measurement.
{"material": "P-3m1 Ta₂C(0001) on Fm-3m Th(111)", "family": "joints between two conductors", "design": {"substrate": "Th", "film": "Ta2C", "fit": 1}, "method": "One abrupt interface between two stoichiometric slabs in vacuum, at 0 K, with the film strained to the substrate. Indices are on the axes of each space group's standard setting. Each crystal was relaxed beforehand in r²SCAN+rVV10 in VASP. The learned potential PET-MAD ranked its faces and endings, and with D3 chose the arrangement, and but for magnetic metals and some other magnets set the film's thinning and inner displacements and each slab's far face, which DFT holds as they are. r²SCAN+rVV10 in our DFT code (PAW, 480 eV, dipole correction) relaxed up to 6 Å on each side of the interface, and the same atoms of each slab alone, for up to three pairs of endings. The values are those of the pair with the highest work of separation less the cost of its two cuts, which is the potential's less what the bare slabs gain in DFT.", "check_against_measurements": {"summary": "The works were compared with published values for 30 pairs. The 6 pairs of solid elements, whose values rest on estimated surface energies, were 0.27 J/m² off (root mean square), but the 24 of a metal on a carbide, nitride or boride, mostly measured as liquid drops and then raised by 28% (the median by which the solid metals' calculated surface energies exceed their liquids' measured surface tensions), were 1.3 J/m² too high on average, and their differences hardly beat predicting none (1.15 against 1.26 J/m²). The work functions of 41 faces, nearly all of elements, were 0.31 eV off, and 0.11 eV too low on average. Works between other compounds, and the distance, are unchecked. About a fifth of the library was added after this comparison: most of its magnets, ordered alloys and semimetals, every crystal of over 24 atoms, and those with Pr, Nd or a noble gas.", "properties": {"work of separation": {"bar": "missed, with an error in a change of 1.18 J/m², against a bar of 0.45 and 1.44 for predicting no change", "least_change_taken_as_resolved": "1.45 J/m²"}, "contact potential": {"bar": "missed, with an error in a change of 0.41 eV, against a bar of 0.30 and 0.82 for predicting no change", "least_change_taken_as_resolved": "0.45 eV"}}}, "warnings": ["Nothing tests whether the two crystals would react, or whether this interface could be grown. Other faces, endings or oxygen contents can give very different values."], "substrate": {"formula": "Th", "space_group": "Fm-3m", "lattice_lengths_A": [5.022, 5.022, 5.022], "face": "(111)", "cells_in_the_ending": 1, "outer_planes_before_relaxing": "Th, Th at 2.9 Å", "bare_work_function_eV": 3.59}, "film": {"formula": "Ta2C", "space_group": "P-3m1", "lattice_lengths_A": [3.103, 3.103, 4.935], "face": "(0001)", "cells_in_the_ending": 1, "outer_planes_before_relaxing": "Ta, C at 1.3 Å, Ta at 2.5 Å", "note": "The lattice lengths are the unstrained crystal's, and the bare levels the strained film's.", "bare_work_function_eV": 5.06}, "fit": "4 cells of Ta₂C(0001) on 3 of Th(111), with [2-1-10] along [1-21], in 32.8 Å² and 48 atoms; the film is strained by −0.9% and −0.9% in the plane and +0.7% along its normal", "values": {"work_of_separation_J_per_m2": 3.55, "shortest_distance_across_A": 3.0, "contact_potential_eV": 1.47}, "standard_errors": {}, "definitions": {"work_of_separation_J_per_m2": "The energy to part the interface into two relaxed slabs, with the film still strained.", "shortest_distance_across_A": "The shortest distance between an atom of the substrate and one of the film.", "contact_potential_eV": "The film's work function less the substrate's, on the bare faces that join."}, "search": ["the learned potential PET-MAD, with D3's dispersion, relaxed 32 placings, and has a work of separation of 3.89 J/m² for this one", "Ta₂C ends, before relaxing and in one cell of its face, in Ta, C at 1.3 Å, Ta at 2.5 Å"], "other_endings": [], "bonding": "shortest distance across 3.00 Å (Ta–Th, the film's atom first); contacts within 1.17 times their covalent radii and 0.7 Å of both atoms' shortest: Ta–Th 24.4 per nm² at 3.00–3.61 Å", "structure": {"cell_A": [[0.0, 6.15, 0.0], [-5.326, -3.075, 0.0], [0.0, 0.0, 38.4]], "symbols": "Th Th Th Th Th Th Th Th Th Th Th Th Ta C Ta Ta C Ta Ta C Ta Ta C Ta Ta C Ta Ta C Ta Ta C Ta Ta C Ta Ta C Ta Ta C Ta Ta C Ta Ta C Ta", "substrate_atoms": 12, "positions_from_the_learned_potential_A": [[-5.33, -3.04, 7.37], [-1.78, 1.03, 10.12], [-3.67, 1.94, 12.91], [-2.87, 0.47, 15.79], [-1.78, 3.11, 7.37], [-3.55, -2.04, 10.12], [-0.13, 1.94, 12.98], [-4.56, 3.36, 15.81], [-3.55, 0.04, 7.37], [-0.0, 4.11, 10.12], [-1.9, 5.02, 12.98], [-1.12, 3.44, 15.82], [-1.67, 1.06, 31.03], [-3.45, 1.06, 29.75], [-2.56, 2.6, 28.49], [-1.67, 1.06, 26.07], [-3.45, 1.06, 24.8], [-2.56, 2.6, 23.54], [-1.68, 1.06, 21.12], [-3.44, 1.04, 19.86], [-2.58, 2.58, 18.58], [-1.67, 4.14, 31.03], [-3.45, 4.14, 29.75], [-2.56, -0.47, 28.49], [-1.67, 4.14, 26.07], [-3.45, 4.14, 24.8], [-2.56, -0.47, 23.54], [-1.68, 4.14, 21.11], [-3.47, 4.12, 19.85], [-2.55, -0.53, 18.62], [-4.33, -0.47, 31.03], [-0.78, 2.6, 29.75], [-5.22, 1.06, 28.49], [-4.34, -0.47, 26.07], [-0.79, 2.6, 24.8], [-5.23, 1.06, 23.54], [-4.34, -0.48, 21.12], [-0.8, 2.62, 19.87], [-5.2, 1.07, 18.6], [-4.33, 2.6, 31.03], [-0.78, 5.68, 29.75], [-5.22, -2.01, 28.49], [-4.34, 2.6, 26.07], [-0.79, 5.68, 24.8], [-5.23, -2.01, 23.54], [-4.34, 2.59, 21.11], [-0.78, 5.67, 19.85], [-5.26, -1.97, 18.62]], "relaxed_positions_A": [[-5.33, -3.04, 7.37], [-1.78, 1.03, 10.12], [-3.52, 2.07, 12.98], [-3.58, 0.14, 15.92], [-1.78, 3.11, 7.37], [-3.55, -2.04, 10.12], [0.05, 2.06, 13.05], [-5.25, 2.94, 15.92], [-3.55, 0.04, 7.37], [-0.0, 4.11, 10.12], [-1.76, 5.15, 13.01], [-1.86, 3.07, 15.87], [-2.27, 0.68, 31.16], [-4.04, 0.68, 29.88], [-3.16, 2.22, 28.61], [-2.27, 0.68, 26.19], [-4.05, 0.68, 24.93], [-3.16, 2.22, 23.66], [-2.28, 0.67, 21.22], [-4.06, 0.66, 19.97], [-3.18, 2.19, 18.67], [-2.27, 3.75, 31.16], [-4.04, 3.76, 29.88], [-3.16, -0.86, 28.61], [-2.27, 3.76, 26.19], [-4.05, 3.76, 24.93], [-3.16, -0.86, 23.66], [-2.29, 3.75, 21.21], [-4.07, 3.73, 19.96], [-3.16, -0.9, 18.72], [-4.93, -0.86, 31.16], [-1.38, 2.22, 29.88], [-5.82, 0.68, 28.61], [-4.94, -0.86, 26.19], [-1.39, 2.22, 24.93], [-5.82, 0.68, 23.66], [-4.95, -0.87, 21.22], [-1.41, 2.22, 19.97], [-5.82, 0.68, 18.68], [-4.93, 2.22, 31.16], [-1.38, 5.29, 29.88], [-5.82, -2.4, 28.61], [-4.94, 2.22, 26.19], [-1.39, 5.29, 24.93], [-5.82, -2.39, 23.66], [-4.95, 2.2, 21.21], [-1.39, 5.28, 19.96], [-5.87, -2.38, 18.74]], "largest_force_eV_per_A": 0.078}, "run_times": ["structure search with the learned potential PET-MAD and D3 (48 atoms): 91 s on 16 vCPUs (Intel Xeon).", "r²SCAN+rVV10 relaxation of a slab in our DFT code, 2 runs (36 to 48 atoms): 76 to 558 s each on 16 vCPUs (Intel Xeon).", "r²SCAN+rVV10 single point of a slab in our DFT code, 2 runs (36 to 48 atoms): 37 to 92 s each on 16 vCPUs (AMD EPYC, Intel Xeon).", "r²SCAN+rVV10 relaxation of a slab in our DFT code (12 atoms): 269 s on 16 vCPUs (Intel Xeon).", "r²SCAN+rVV10 single point of a slab in our DFT code (12 atoms): 66 s on 16 vCPUs (AMD EPYC)."]}